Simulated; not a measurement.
{"formula": "SiP", "space_group": "Cmc2_1", "property": "relaxed structure and ground state", "method": {"name": "rev-vdW-DF2", "program": "VASP 6.6.1", "in_general": "The crystal is relaxed with density functional theory in VASP, a plane-wave PAW code, using rev-vdW-DF2, a nonlocal van der Waals functional, with spin. DFT starts from a learned potential's guess (PET-MAD or PET-OMat) where that lies near the starting structure, and from the starting structure too where the guess goes far. A few collinear magnetic orders are tried wherever a moment survives, and the relaxation keeps the starting symmetry unless such an order lowers it. All this is at 0 K, for perfectly ordered crystals, without zero-point energy, spin–orbit coupling or a Hubbard U. VASP gives the energies, forces and stresses, and our own optimiser moves the atoms and the cell, with the stress corrected for the finite cutoff."}, "structure": {"cell": {"a": 3.528, "b": 20.588, "c": 13.571}, "sites": [["Si", "4a", 0, 0.0601, 0], ["Si", "4a", 0, 0.171, 0.0424], ["Si", "4a", 0, 0.2018, 0.6155], ["Si", "4a", 0, 0.2045, 0.4426], ["Si", "4a", 0, 0.4327, 0.9271], ["Si", "4a", 0, 0.4355, 0.1002], ["P", "4a", 0, 0.0001, 0.644], ["P", "4a", 0, 0.1136, 0.3473], ["P", "4a", 0, 0.2312, 0.8988], ["P", "4a", 0, 0.3105, 0.6463], ["P", "4a", 0, 0.3446, 0.1953], ["P", "4a", 0, 0.4586, 0.3961]], "relaxed_in": "rev-vdW-DF2", "starting_structure": "a measured one from the Crystallography Open Database", "before_relaxation": {"space_group": "Cmc2_1", "cell": {"a": 3.526, "b": 20.563, "c": 13.666}, "sites": [["Si", "4a", 0, 0.06, 0], ["Si", "4a", 0, 0.1707, 0.0422], ["Si", "4a", 0, 0.2019, 0.6147], ["Si", "4a", 0, 0.2048, 0.443], ["Si", "4a", 0, 0.4326, 0.9279], ["Si", "4a", 0, 0.4358, 0.0994], ["P", "4a", 0, 0.0003, 0.6423], ["P", "4a", 0, 0.1138, 0.3497], ["P", "4a", 0, 0.231, 0.9001], ["P", "4a", 0, 0.3104, 0.6447], ["P", "4a", 0, 0.3445, 0.1928], ["P", "4a", 0, 0.4588, 0.3975]]}}, "values": {"volume_Å3_per_atom": 20.54, "density_g_per_cm3": 2.39, "formation_energy_eV_per_atom": -0.149, "band_gap_eV": 1.13, "least_direct_gap_eV": 1.31, "magnetic_order": "none"}, "measured": ["Measured at an unlisted temperature: a = 3.526 Å, b = 20.563 Å and c = 13.666 Å (Li et al., CrystEngComm, 2017; COD 7229436). The relaxed volume is 0.5% smaller. In the measured cell, the relaxed fractional coordinates put every atom within 0.04 Å of its measured place."], "notes_on_the_results": {"notes": ["Relaxed SiP: space group Cmc2_1, 24 atoms in the primitive cell, 20.54 Å³ per atom, 2.39 g/cm³", "Neighbours: Si1, Si2, Si3, Si4, Si5 and Si6 have 3 P at 2.27 to 2.31 Å and 1 Si at 2.35 Å [SiP₃, with angles of 101, 109 and 115°]. P1, P2, P3, P4, P5 and P6 have 3 Si at 2.27 to 2.31 Å.", "The strongest bonds, judged by their lengths, form layers, and the shortest contact between those is P–P at 3.60 Å.", "Formation energy: −0.149 eV per atom, from Si (space group Fd-3m) and black P (space group Cmce; measured enthalpies usually start from red P or else from white P, which lies higher).", "Magnetism: no moments survive from a start with parallel spins.", "Band gap (rev-vdW-DF2): 1.13 eV, indirect, from a point near k = (0.07, 0.11, 0) to a point near k = (0.36, 0.93, 0). The least direct gap is 1.31 eV, at Γ. Here k is in the reciprocal axes of the conventional cell."]}, "run_times": {"this_calculation": ["VASP, rev-vdW-DF2 single point (24 atoms, 10 k-points, spin-polarised, light settings): 31 s on 32 vCPUs (AMD EPYC).", "The learned potential PET-OMat, finite-difference Hessian to precondition DFT's relaxation, 3 runs (24 atoms): 12 s each on 4 vCPUs (Intel Xeon), summing to 36 s.", "VASP, rev-vdW-DF2 relaxation, 3 runs (24 atoms): from 79 s (10 k-points, 3 steps) to 3.4 min (81 k-points, 3 steps) on 32 vCPUs (AMD EPYC), summing to 7.0 min.", "VASP, rev-vdW-DF2 single point with band energies (24 atoms, 20 k-points, bands at 114 k-points): 3.5 min on 32 vCPUs (AMD EPYC).", "Together these used 5.9 vCPU-hours."]}}